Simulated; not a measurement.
{"formula": "C5H5N2NaO4", "space_group": "P-1", "property": "Seebeck coefficient against doping and temperature", "of": {"carriers": "electrons"}, "method": {"name": "Boltzmann equation at a constant relaxation time, on r²SCAN's bands with spin–orbit coupling and without rVV10", "program": "The DFT code and BoltzTraP2 26.3.1", "known_error": "In our only tests with gaps over 1 eV in r²SCAN, on three oxides and TiCoSb, whose gaps reach 2.2 eV, it fell short of all 14 measured coefficients, typically by a third. Our checks add no k-points between the lines that a note describes, so a value can occasionally be off by several times what they show, above all where many bands cross near an edge, as in a supercell."}, "notes": ["Each mass is that of one parabolic band with as many electrons and the same conductivity or Seebeck coefficient.", "While one sign of carrier conducts, the coefficient depends on how the relaxation time changes with energy, and not on its length. The second set of values has scattering in proportion to the density of states, which in doped crystals missed measurements by more, nearly always falling short, and sometimes had the wrong sign.", "Doping only moves the Fermi level in the static crystal's bands, which is crude at 10²¹ per cm³. Phonon drag and polarons are left out, and whether the crystal can be so doped or so heated isn't calculated.", "The remaining notes are on the crystal's structure and ground state.", "The gap in r²SCAN+rVV10 is typically 20 to 30% too narrow, by our tests."], "caution": "Some of these results are doubtful; see the notes after them.", "structure": {"cell": {"a": 3.508, "b": 10.077, "c": 10.629, "alpha": 108.53, "beta": 99.58, "gamma": 94.17}, "sites": [["Na", "2i", 0.2467, 0.1107, 0.4249], ["C", "2i", 0.3902, 0.2204, 0.163], ["C", "2i", 0.4081, 0.1719, 0.8702], ["C", "2i", 0.4338, 0.7071, 0.0247], ["C", "2i", 0.4417, 0.6819, 0.8878], ["C", "2i", 0.4395, 0.1669, 0.7379], ["O", "2i", 0.0896, 0.4627, 0.8227], ["O", "2i", 0.1829, 0.719, 0.513], ["O", "2i", 0.2752, 0.5356, 0.6678], ["O", "2i", 0.306, 0.0643, 0.6321], ["N", "2i", 0.2532, 0.1399, 0.2055], ["N", "2i", 0.2606, 0.5548, 0.7899], ["H", "2i", 0.0461, 0.6417, 0.4327], ["H", "2i", 0.2403, 0.6709, 0.5789], ["H", "2i", 0.2589, 0.0812, 0.8843], ["H", "2i", 0.2863, 0.6208, 0.0464], ["H", "2i", 0.4054, 0.738, 0.2703]], "relaxed_in": "r²SCAN+rVV10", "starting_structure": "a measured one from the Crystallography Open Database"}, "values": {"net_doping_per_cm3": [1e+18, 1e+19, 1e+20, 1e+21], "seebeck_coefficient_microvolt_per_K": {"300 K": [-733, -535, -337, -141], "600 K": [-778, -580, -381, -179], "900 K": [-795, -597, -398, -194]}, "seebeck_coefficient_with_scattering_by_density_of_states_microvolt_per_K": {"300 K": [-737, -538, -341, -152], "600 K": [-798, -599, -401, -201], "900 K": [-814, -615, -417, -213]}, "seebeck_coefficient_by_axis_microvolt_per_K": {"best conducting": {"300 K": [-737, -538, -340, -143], "600 K": [-780, -581, -383, -180], "900 K": [-796, -598, -399, -195]}, "second": {"300 K": [-648, -449, -250, -72], "600 K": [-714, -515, -318, -130], "900 K": [-748, -550, -352, -155]}, "third": {"300 K": [-716, -518, -319, -95], "600 K": [-736, -537, -337, -118], "900 K": [-749, -551, -352, -145]}}, "conductivity_over_relaxation_time_1e18_per_ohm_m_s": {"300 K": [0.0034, 0.034, 0.34, 3.2], "600 K": [0.0031, 0.031, 0.31, 3.0], "900 K": [0.0029, 0.029, 0.29, 2.8]}, "conductivity_over_relaxation_time_by_axis_1e18_per_ohm_m_s": {"best conducting": {"300 K": [0.0097, 0.097, 0.97, 9.4], "600 K": [0.009, 0.09, 0.9, 8.8], "900 K": [0.0084, 0.084, 0.84, 8.1]}, "second": {"300 K": [0.00033, 0.0033, 0.031, 0.17], "600 K": [0.00016, 0.0016, 0.016, 0.12], "900 K": [0.00012, 0.0012, 0.011, 0.098]}, "third": {"300 K": [0.00013, 0.0013, 0.013, 0.11], "600 K": [9.6e-05, 0.00096, 0.0094, 0.076], "900 K": [7.1e-05, 0.00071, 0.007, 0.058]}}, "undoped_seebeck_coefficient_microvolt_per_K": {"900 K": 211}, "undoped_seebeck_coefficient_with_scattering_by_density_of_states_microvolt_per_K": {"900 K": 432}, "undoped_seebeck_coefficient_by_axis_microvolt_per_K": {"best conducting": {"900 K": 42}, "second": {"900 K": 1099}, "third": {"900 K": 688}}, "undoped_conductivity_over_relaxation_time_1e18_per_ohm_m_s": {"900 K": 3.5e-05}, "undoped_conductivity_over_relaxation_time_by_axis_1e18_per_ohm_m_s": {"best conducting": {"900 K": 8.7e-05}, "second": {"900 K": 1.5e-05}, "third": {"900 K": 2.1e-06}}, "undoped_carriers_of_each_sign_per_cm3": {"900 K": 4900000000000000.0}, "fermi_level_above_the_conduction_band_bottom_eV": {"300 K": [-0.17, -0.11, -0.05, 0.03], "600 K": [-0.37, -0.25, -0.13, 0.0], "900 K": [-0.59, -0.41, -0.23, -0.03]}, "conductivity_mass_in_electron_masses": {"300 K": [8.3, 8.3, 8.3, 8.7], "600 K": [9.1, 9.1, 9.1, 9.4], "900 K": [9.8, 9.8, 9.9, 10]}, "seebeck_mass_in_electron_masses": {"300 K": [6.4, 6.4, 6.3, 5.6], "600 K": [4.5, 4.5, 4.5, 4.0], "900 K": [3.4, 3.4, 3.4, 3.0]}, "highest_power_factor_over_relaxation_time_1e10_W_per_m_K2_s": {"300 K": 6.7, "600 K": 9.6, "900 K": 10}, "doping_at_that_power_factor_per_cm3": {"300 K": 7e+20, "600 K": 9e+20, "900 K": 1e+21}, "seebeck_coefficient_at_that_power_factor_microvolt_per_K": {"300 K": -173, "600 K": -186, "900 K": -194}, "gap_of_these_bands_eV": 1.95}, "ground_state": {"method": "r²SCAN+rVV10", "program": "dft", "energy_above_hull_meV_per_atom": 417, "magnetic_order": "none"}, "notes_on_the_results": {"notes": ["The electrons are so heavy that they may hop rather than move in bands, which the calculation assumes.", "The bands have a gap of 1.95 eV, against a gap of 1.95 eV without spin–orbit coupling.", "Within 0.3 eV of their bottom, the conduction bands have minima at the zone-boundary point k = (0.5, −0.5, 0) (one valley) and at the zone-boundary point k = (0.5, −0.5, 0) (one valley, 0.04 eV higher). Here k is in the reciprocal axes of the conventional cell. Valleys with a barrier of under 15 meV between them count as one. Where two bands cross, the interpolation can make the crossing look like a valley.", "The sums count the calculated bands' states within 1.2 eV of the band edges, with BoltzTraP2's limit on the Fermi function's argument (fd._FD_XMAX) set to 60. For the second set, our script finds the mean squared velocity at each energy in bins of 0.005 meV, on up to eight randomly shifted k-meshes.", "BoltzTraP2 interpolated the bands from 254 k-points that symmetry leaves distinct, and misses further points near the edges by about 1 meV. The crystal's lattice planes lie up to 9.9 Å apart, so each k-point near a band edge was put on a line of 12 across the zone, at right angles to those planes. As a check, the sums were repeated with lines of half as many, and with a Fourier series that is smoother from one line to the next, each time with other random shifts. That changes the given tables of Seebeck coefficients and conductivities by 2% or less, with a coefficient's size taken as at least 86 μV/K and at most 500.", "The undoped values hang on the gap, and the coefficient above all on the assumption that electrons and holes have the same relaxation time. At 900 K they hold only for a perfect crystal, since a real one's defects can outnumber so few carriers. At 300 and 600 K so few carriers cross the gap that they aren't given.", "The values without an axis are for grains of all orientations side by side. In so low a symmetry the axes are the conductivity's principal ones, which are found anew at each doping and temperature. It can conduct under 5% as well along the second and along the third as it does at best, so the coefficient there is of little use.", "The highest power factor is sought among the dopings of 10¹⁷ to 10²¹ per cm³ that give the coefficient the carriers' own sign, and leave the Fermi level within 0.5 eV of the gap. At 900 K it is still rising at one of those limits."]}, "run_times": {"this_property": ["r²SCAN single point, 2 runs (34 atoms): 6 s (36 k-points) and 14 s (126 k-points) on 16 vCPUs (AMD EPYC).", "r²SCAN single point with band energies, 3 runs (34 atoms, 36 k-points): from 7 s (bands at 15 k-points) to 13 s (bands at 85 k-points) on 16 vCPUs (AMD EPYC), summing to 29 s.", "r²SCAN+SOC single point with band energies, 2 runs (34 atoms, 36 k-points): 29 s (bands at 40 k-points) and 33 s (bands at 64 k-points) on 16 vCPUs (AMD EPYC).", "r²SCAN+SOC single point with band energies (34 atoms, 36 k-points, bands at 196 k-points): 74 s on 16 vCPUs (Intel Xeon).", "BoltzTraP2, band interpolation and Boltzmann transport, 3 runs (34 atoms, 5 bands): from 8 s (128 irreducible k-points) to 9 s (254 irreducible k-points) on 4 vCPUs (AMD EPYC), summing to 25 s.", "BoltzTraP2, band interpolation and search for valleys (34 atoms, 5 bands, 64 irreducible k-points): 2 s on 4 vCPUs (Intel Xeon).", "Together these used 51 vCPU-minutes."]}}